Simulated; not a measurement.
{"formula": "CuZn4Ga", "space_group": "I4/mcm", "property": "orbital make-up of the electronic states", "method": {"name": "r²SCAN, with Löwdin's projections of the states", "program": "our DFT code", "known_error": "In our tests on 61 crystals, our DFT code and VASP agreed within 0.05 eV on a centre and 1 point on a share nine times in ten, but another choice of orbitals often changes a share by 10 to 60% of itself, and typically moves a centre by 0.1 eV, or by 0.3 for an early metal's d and 0.7 for a metal's p."}, "notes": ["Our DFT code projects the states on free atoms' orbitals, made orthogonal by Löwdin's method, and our own script averages over energy, so counts and shares are approximate.", "A shell's centre is the mean energy of the middle 80% of its filled states, over all its element's atoms, and its marks are the means around their 10% and 90% points. Its count includes its share of the bonds, so a formally empty shell has one too.", "In our tests against measurement (in arXiv:1505.05245 and arXiv:2007.11150), r²SCAN put the d states of Zn and Cd 1.6 to 3.2 eV too high.", "Energies are from the Fermi level, and states are counted down to −12 eV, or −17 for Zn 3d, Ga 4s and Ga 4p. A shell may have gaps between its marks, so its centre is a mean and needn't be a level. Weight in a distant band can pull a mark far out, and the centre too.", "Densities of states are of both spins, and are converged to about 5%, except beside narrow peaks and in dips. Those at the Fermi level are averaged over about 0.1 eV, so beside a steep edge they take in its tail."], "caution": "Some of these results are doubtful; see the notes after them.", "structure": {"cell": {"a": 6.203, "c": 9.354}, "sites": [["Cu", "4a", 0, 0, 0.25], ["Zn", "16l", 0.1481, 0.6481, 0.1408], ["Ga", "4c", 0, 0, 0]], "relaxed_in": "r²SCAN", "starting_structure": "a calculated one from the Alexandria database"}, "values": {"filled_shells": {"Cu 3d": {"electrons_per_atom": 9.8, "centre_eV": -3.97, "lower_mark_eV": -5.0, "upper_mark_eV": -3.0}, "Zn 3d": {"electrons_per_atom": 10.0, "centre_eV": -7.69, "lower_mark_eV": -8.2, "upper_mark_eV": -7.2}, "Ga 4s": {"electrons_per_atom": 1.5, "centre_eV": -7.14, "lower_mark_eV": -9.9, "upper_mark_eV": -2.2}, "Ga 4p": {"electrons_per_atom": 3.4, "centre_eV": -3.7, "lower_mark_eV": -7.8, "upper_mark_eV": -0.9}}, "states_at_the_fermi_level_per_eV_per_atom": 0.27, "mean_states_per_eV_per_atom_in_ranges_from_the_fermi_level": {"−1.5 to 0 eV": 0.28, "−0.3 to 0 eV": 0.3, "0 to 0.3 eV": 0.25, "0 to 1.5 eV": 0.26}, "shares_at_the_fermi_level_percent": {"Ga 4p": 20, "Ga 4s": 4, "Cu 3d": 4, "Zn 3d": 2, "the rest": 70}, "states_at_the_fermi_level_per_eV_per_atom_of_its_element": {"Cu 3d": 0.062, "Zn 3d": 0.007, "Ga 4s": 0.064, "Ga 4p": 0.33}}, "ground_state": {"method": "r²SCAN", "program": "our DFT code", "energy_above_hull_meV_per_atom": 60, "magnetic_order": "none"}, "notes_on_the_results": {"notes": ["Within 1.5 eV of the Fermi level the density of states, per eV and atom and averaged over about 0.1 eV, is highest (0.34) at the lower end of that range. Within 1.5 eV of the Fermi level it is lowest (0.21) at +0.90 eV.", "The rest of the states lies in shells that aren't named, such as most elements' outer s, or in no orbital, as between the atoms. At the Fermi level it is so large that the named shells are a poor description. Most metals' empty p shells aren't projected on, so their neighbours' counts and shares take in part of that weight.", "The remaining notes are on the crystal's structure and ground state.", "The crystal's relaxation began in space group Fmmm with 12 atoms in the primitive cell, and ended within 0.03 Å of the higher symmetry of space group I4/mcm."]}, "run_times": {"this_property": ["Our DFT code, r²SCAN single point with density of states (12 atoms, 8×8×8 k-mesh, 14×14×14 k-mesh for the density of states): 38 s on 16 vCPUs (AMD EPYC)."]}}